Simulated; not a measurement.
{"material": "amorphous Al₈₈Ti₁₂ oxide", "family": "optical oxide films and glasses", "design": {"base": "Al", "second": "Ti", "second_percent": 12, "third": null, "third_percent": 0, "fourth": null, "fourth_percent": 0}, "nominal_atomic_percent": {"Al": 34.38, "O": 60.94, "Ti": 4.69}, "method": "One cell of this glass, which learned potentials quenched from the melt and DFT then relaxed. One cell's values scatter about the glass's. Springs kept the hot anions from pairing. So fast a quench leaves more disorder than a real glass has, and the composition may really crystallise or unmix. VASP then calculated the cells in r²SCAN+rVV10 at one k-point, without spin. A cell counts as relaxed if no force is over 0.15 eV/Å. A learned potential proposes how the ions follow a strain or a field, and directions in which it slides are pinned. That can leave one cell's modulus a fifth too high. The moduli are Voigt's averages, an upper bound. Neighbours are counted within 1.32 times the cation's usual distance to its three nearest anions, and their means are over the cations. The mean bond length averages each kind of bond's median. The formation energy is from the elements' crystals and molecules, whose runs had their own cutoff and k-meshes, with no correction. The electrons' responses are plain r²SCAN's. The spectrum is of independent electrons on a finer mesh, with the empty bands raised by HSE06's shift. Tauc's line is fitted where α is 30,000 to 200,000 per cm, and no gap is given where it ends well below the cells' lowest transitions. The index is at 633 nm, from ε∞ in a finite field, with that spectrum's dispersion.", "check_against_measurements": {"summary": "Against measurements on dense films and bulk glasses of oxides and oxynitrides, this method's mean error, and its root-mean-square error in a change, were: density 1% low and 5% (45 cases); Young's modulus 18% low and 21% (29 cases); index 1% high and 3% (34 cases); dielectric constant κ 3% low and 37% (76 cases); Tauc gap 13% low and 23% (31 cases, and 1 with no value). Over amorphous materials of all sorts, they were 1% high and 2% for 50 bond lengths, and 1% high and 13% for 53 coordination numbers. No formation energy or thermal conductivity was compared.", "properties": {"density": {"bar": "met", "least_change_taken_as_resolved": "12%"}, "Young's modulus": {"bar": "missed, with an error in a change of 21% (23% among films), against a bar of 11% and 64% for predicting no change", "least_change_taken_as_resolved": "26%"}, "refractive index": {"bar": "missed, with an error in a change of 4.1% among films, against a bar of 3.5% and 19% for predicting no change", "least_change_taken_as_resolved": "7%"}, "dielectric constant κ": {"bar": "missed, with an error in a change of 37% (45% among films), against a bar of 15% and 90% for predicting no change", "least_change_taken_as_resolved": "57%"}, "Tauc gap": {"bar": "missed, with an error in a change of 23%, against a bar of 9% and 39% for predicting no change", "least_change_taken_as_resolved": "26%"}, "mean bond length": {"bar": "missed, with an error in a change of 2.7% among films, against a bar of 2% and 22% for predicting no change", "least_change_taken_as_resolved": "4%"}, "mean coordination number": {"bar": "missed, with an error in a change of 13% (15% among films), against a bar of 10% and 69% for predicting no change", "least_change_taken_as_resolved": "17%"}}}, "atoms_in_the_cell": {"Al": 34, "O": 61, "Ti": 5}, "density_g_per_cm3": 3.352, "youngs_modulus_gpa": 182.694, "mean_coordination": 4.744, "mean_bond_length_angstrom": 1.831, "formation_energy_ev_per_atom": -3.244, "static_dielectric_constant": 9.804, "refractive_index": 1.789, "tauc_gap_ev": 4.295, "bulk_modulus_gpa": 138.436, "shear_modulus_gpa": 71.362, "electronic_dielectric_constant": 3.128, "hse06_gap_between_levels_at_gamma_ev": 4.288, "failures": [], "structure_from_the_learned_potential": {"cubic_cell_side_angstrom": 10.197, "positions_angstrom": {"Al": [[5.787, 0.581, 3.623], [8.621, 4.857, 8.042], [1.146, 9.727, 3.027], [5.823, 4.849, 8.744], [6.54, 4.993, 5.795], [8.656, 3.634, 0.412], [7.695, 0.621, 6.369], [2.583, 7.292, 3.293], [8.106, 7.775, 9.277], [10.083, 1.897, 4.839], [1.213, 5.76, 6.915], [9.409, 8.5, 1.055], [1.344, 7.108, 9.797], [2.628, 1.176, 5.211], [4.144, 9.378, 1.641], [8.117, 7.217, 3.443], [1.946, 4.386, 4.452], [3.84, 5.281, 1.029], [4.609, 2.929, 4.737], [0.369, 5.728, 2.132], [2.581, 8.568, 7.284], [7.012, 5.694, 1.109], [5.146, 7.333, 3.259], [3.195, 3.468, 7.434], [7.605, 3.248, 3.395], [7.418, 7.681, 6.767], [0.187, 2.507, 7.548], [9.891, 9.567, 8.19], [0.254, 1.191, 0.376], [4.266, 6.346, 6.134], [8.361, 0.167, 3.433], [9.508, 5.005, 4.965], [1.04, 4.372, 9.643], [7.454, 0.757, 0.599]], "O": [[0.233, 0.931, 8.777], [2.604, 6.935, 6.66], [4.165, 1.133, 4.153], [9.558, 3.523, 8.96], [9.89, 10.124, 4.456], [8.807, 1.96, 3.569], [0.344, 3.693, 4.313], [2.958, 9.997, 6.215], [8.162, 6.998, 0.662], [8.421, 9.332, 7.141], [7.005, 0.619, 2.272], [3.945, 3.484, 1.247], [8.996, 1.803, 6.414], [3.93, 6.643, 2.145], [8.49, 6.661, 7.815], [1.556, 2.2, 1.036], [5.391, 5.684, 0.2], [10.005, 8.267, 9.402], [0.251, 6.443, 5.593], [0.748, 5.857, 8.619], [3.152, 3.363, 3.767], [8.621, 8.7, 2.681], [8.128, 9.483, 10.141], [4.532, 3.569, 8.683], [3.935, 7.112, 4.526], [0.782, 8.864, 6.974], [2.624, 8.077, 9.063], [0.612, 7.256, 1.28], [1.772, 5.673, 3.248], [4.01, 0.946, 1.384], [6.551, 7.923, 8.429], [7.121, 0.098, 4.766], [6.102, 2.534, 3.916], [10.173, 4.498, 0.937], [4.441, 8.805, 7.523], [8.322, 7.738, 5.138], [3.785, 1.031, 8.845], [8.842, 1.88, 0.657], [1.218, 1.914, 6.063], [4.694, 6.03, 7.928], [7.812, 4.459, 4.736], [6.15, 6.742, 5.885], [2.625, 8.901, 2.334], [1.756, 3.259, 8.416], [0.248, 9.992, 1.482], [9.3, 5.942, 3.315], [6.178, 0.913, 7.156], [6.623, 6.524, 2.806], [9.829, 4.408, 6.719], [7.528, 4.765, 9.675], [2.317, 5.481, 0.209], [1.709, 1.144, 3.59], [5.234, 9.084, 3.032], [7.577, 4.1, 1.845], [1.207, 8.242, 4.077], [2.387, 4.555, 6.187], [3.841, 2.241, 6.302], [6.249, 1.79, 10.057], [4.889, 4.575, 5.456], [4.933, 8.648, 0.294], [6.969, 4.434, 7.372]], "Ti": [[4.566, 2.182, 10.04], [10.14, 8.325, 5.402], [4.761, 7.729, 8.986], [4.472, 0.5, 7.284], [2.877, 2.142, 2.256]]}}, "structure_relaxed_by_dft": {"cubic_cell_side_angstrom": 10.185, "positions_angstrom": {"Al": [[5.779, 0.578, 3.621], [8.61, 4.853, 8.03], [1.137, 9.711, 3.025], [5.823, 4.836, 8.733], [6.528, 4.986, 5.781], [8.646, 3.628, 0.408], [7.687, 0.624, 6.368], [2.576, 7.284, 3.281], [8.088, 7.779, 9.26], [10.079, 1.895, 4.825], [1.2, 5.752, 6.908], [9.395, 8.489, 1.045], [1.339, 7.108, 9.785], [2.624, 1.171, 5.21], [4.15, 9.365, 1.646], [8.11, 7.207, 3.43], [1.947, 4.379, 4.441], [3.835, 5.279, 1.022], [4.607, 2.917, 4.738], [0.371, 5.72, 2.124], [2.574, 8.558, 7.278], [7.004, 5.689, 1.107], [5.143, 7.314, 3.278], [3.195, 3.469, 7.422], [7.595, 3.242, 3.387], [7.399, 7.672, 6.75], [0.19, 2.504, 7.536], [9.886, 9.559, 8.175], [0.26, 1.19, 0.374], [4.243, 6.328, 6.131], [8.353, 0.167, 3.428], [9.496, 4.998, 4.953], [1.038, 4.374, 9.626], [7.442, 0.761, 0.6]], "O": [[0.235, 0.934, 8.764], [2.592, 6.921, 6.67], [4.16, 1.123, 4.159], [9.548, 3.523, 8.942], [9.885, 10.109, 4.443], [8.798, 1.957, 3.563], [0.345, 3.688, 4.307], [2.944, 9.984, 6.222], [8.152, 6.991, 0.657], [8.414, 9.321, 7.131], [6.995, 0.615, 2.27], [3.947, 3.484, 1.244], [8.99, 1.802, 6.405], [3.93, 6.63, 2.149], [8.464, 6.653, 7.807], [1.572, 2.184, 1.032], [5.386, 5.679, 0.197], [9.991, 8.26, 9.386], [0.251, 6.439, 5.578], [0.734, 5.86, 8.609], [3.154, 3.352, 3.766], [8.613, 8.692, 2.676], [8.11, 9.473, 10.129], [4.528, 3.56, 8.669], [3.915, 7.107, 4.531], [0.781, 8.853, 6.961], [2.619, 8.083, 9.055], [0.608, 7.249, 1.278], [1.772, 5.662, 3.237], [4.031, 0.946, 1.402], [6.535, 7.93, 8.408], [7.115, 0.102, 4.766], [6.092, 2.53, 3.903], [10.166, 4.485, 0.938], [4.435, 8.79, 7.507], [8.306, 7.73, 5.127], [3.761, 1.01, 8.854], [8.836, 1.878, 0.651], [1.22, 1.915, 6.055], [4.687, 6.019, 7.919], [7.802, 4.458, 4.722], [6.134, 6.732, 5.87], [2.625, 8.9, 2.336], [1.762, 3.26, 8.409], [0.246, 9.979, 1.475], [9.295, 5.939, 3.309], [6.174, 0.908, 7.167], [6.615, 6.508, 2.801], [9.822, 4.413, 6.707], [7.519, 4.754, 9.661], [2.314, 5.485, 0.201], [1.706, 1.141, 3.588], [5.233, 9.065, 3.041], [7.572, 4.096, 1.841], [1.2, 8.222, 4.067], [2.379, 4.549, 6.178], [3.838, 2.235, 6.302], [6.243, 1.798, 10.039], [4.876, 4.564, 5.455], [4.932, 8.641, 0.294], [6.962, 4.428, 7.357]], "Ti": [[4.554, 2.175, 10.027], [10.122, 8.308, 5.399], [4.755, 7.715, 8.979], [4.466, 0.492, 7.286], [2.884, 2.135, 2.259]]}}, "run_times": ["melt and quench on the learned potential PET-MAD-S 1.6, 4 runs (100 atoms): 3,130 to 3,321 s each on 4 vCPUs (Intel Xeon).", "r²SCAN+rVV10 relaxation in VASP, 6 runs (97 to 100 atoms): 308 to 1,126 s each on 16 vCPUs (AMD EPYC).", "r²SCAN response to a field in VASP, 4 runs (97 to 100 atoms): 614 to 1,057 s each on 16 vCPUs (AMD EPYC, Intel Xeon).", "r²SCAN+rVV10 force constants in VASP, 4 runs (97 to 100 atoms): 489 to 650 s each on 16 vCPUs (AMD EPYC, Intel Xeon).", "r²SCAN+rVV10 elastic constants in VASP, 6 runs (97 to 100 atoms): 659 to 1,119 s each on 16 vCPUs (AMD EPYC, Intel Xeon).", "HSE06 levels in VASP, 4 runs (97 to 100 atoms): 71 to 108 s each on 16 vCPUs (AMD EPYC, Intel Xeon).", "r²SCAN optical spectrum in VASP, 4 runs (97 to 100 atoms): 251 to 524 s each on 16 vCPUs (AMD EPYC, Intel Xeon).", "melt and quench on the learned potential PET-MAD-S 1.6 (with VASP's single points, to correct its pressure), 2 runs (97 atoms): 5,460 to 5,465 s each on 4 vCPUs (AMD EPYC)."]}